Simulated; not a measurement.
{"material": "4 layers of MoSe₂, stacked as AbA BcB CbC BcB", "series": ["4 layers of MoSe₂: the stacking changes"], "method": "Plane-wave PAW DFT in VASP, with static nuclei and a dipole correction, for a free-standing stack. It's relaxed in r²SCAN+rVV10 at 380 eV and 12×12 k-points, and again in each of rev-vdW-DF2, optB86b-vdW and LDA, on that method's own lattice. The lattice is the lone layer's. HSE06-D3(BJ) gives single points on the r²SCAN+rVV10 structures, at 350 eV and 6×6 k-points. Levels are generalised Kohn–Sham ones, on the mesh and the lines of symmetry, or for HSE06 on its mesh and at the main method's edges and valleys. Spin–orbit coupling is left out unless it's named, and starts with spin were tried in r²SCAN+rVV10. Each layer's type of structure is assumed, and it may never have been made in that form. The stacking is chosen, and keeps its threefold symmetry. It needn't be the lowest. The FFT grids are set by hand, so that compared runs share them, and VASP warns wherever one is under its accurate size.", "definitions": "A stacking's letters are its planes' sites from the bottom, with capitals for the anions and a space between layers. Two layers are parallel if the sites run the same way from the first plane of each to its second. The binding energy is against the layers alone on the same lattice, per area of one interface, and a spacing is between the facing planes of atoms. The potential's step is the electrostatic potential in the vacuum above less that below, and so is positive where the dipole points up. An electron's vacuum level is that much higher below than above. The polarisation is the dipole per area, which is ε₀ times the step. The moved electrons are those that cross the middle of a gap as the layers are put together.", "known_errors": ["Against measurements, r²SCAN+rVV10's mean absolute error, as a share of their mean, is 16% for the steps of BN's and four dichalcogenides' parallel stacks of 2 to 6 layers (chiefly Wang et al., arXiv:2108.07659, and Cao et al., arXiv:2407.20303; 14 values, mostly too low; 18% in changes between like cases, with 13 of 16 the right way; mark met); 0.3% for hexagonal layers' lattice constants, against their bulk crystals' (11 values, mostly too high; 2.2% in changes between like cases, with 53 of 53 the right way; mark met); 1.6% for the distances between layers' middles, against their bulk crystals' (13 values, mostly too high; 3.4% in changes between like cases, with 67 of 67 the right way; mark met). The marks are our own, and were set beforehand.", "r²SCAN+rVV10's steps are 10% off measured ones in bilayers and 20% in thicker stacks, for BN and dichalcogenides. It puts MoS₂'s above those of WS₂, MoSe₂ and WSe₂, where the one study of all four puts it lowest.", "The LDA has no long-range dispersion. Its binding energies in an early sample of bilayers differ from r²SCAN+rVV10's by 34% (144 cases, mostly below, and 50% at worst).", "Band edges and gaps weren't checked against measurements. These methods' gaps, HSE06's included, are usually under a free layer's quasiparticle gap."], "layers": [{"layer": "MoSe₂", "structure": "trigonal prismatic (H)", "r²SCAN+rVV10": {"own_lattice_constant_A": 3.302, "strain_percent": 0.0, "size_of_its_own_step_V": 0.0}}], "each_layer_against_the_one_below": ["parallel", "antiparallel", "antiparallel"], "lattice_constant_A": {"r²SCAN+rVV10": 3.302, "rev-vdW-DF2": 3.294, "optB86b-vdW": 3.291, "LDA": 3.244}, "binding_energy_meV_per_A2": {"r²SCAN+rVV10": 21.99, "LDA": 13.35}, "spacings_from_the_bottom_A": {"r²SCAN+rVV10": [3.252, 3.248, 3.255], "rev-vdW-DF2": [3.154, 3.164, 3.163], "optB86b-vdW": [3.166, 3.174, 3.173], "LDA": [3.042, 3.053, 3.048]}, "potential's_step_mV": {"r²SCAN+rVV10": -49.0, "rev-vdW-DF2": -55.0, "optB86b-vdW": -52.7, "LDA": -69.4, "HSE06-D3(BJ)": -47.3}, "methods_agree_on_its_sign": "yes", "polarisation_pC_per_m": {"r²SCAN+rVV10": -0.434, "rev-vdW-DF2": -0.487, "optB86b-vdW": -0.467, "LDA": -0.614, "HSE06-D3(BJ)": -0.419}, "rise_of_the_mean_potential_at_the_atoms_from_each_layer_to_the_next_mV": {"r²SCAN+rVV10": [-39.9, -1.4, -7.4], "rev-vdW-DF2": [-42.8, -1.9, -9.7], "rev-vdW-DF2 with spin–orbit coupling": [-43.0, -1.9, -9.5], "optB86b-vdW": [-41.5, -1.7, -8.9], "LDA": [-52.2, -2.5, -13.7], "HSE06": [-38.2, -1.2, -7.7]}, "electrons_moved_up_across_each_gap_1e12_per_cm2": {"r²SCAN+rVV10": [1.41, -0.02, 0.09]}, "gap_eV": {"r²SCAN+rVV10": 1.12, "rev-vdW-DF2": 0.934, "rev-vdW-DF2 with spin–orbit coupling": 0.921, "optB86b-vdW": 0.959, "LDA": 0.843, "HSE06": 1.537}, "valence_and_conduction_edges_against_the_vacuum_above_eV": {"r²SCAN+rVV10": [-5.256, -4.136], "rev-vdW-DF2": [-5.252, -4.318], "rev-vdW-DF2 with spin–orbit coupling": [-5.236, -4.315], "optB86b-vdW": [-5.217, -4.258], "LDA": [-5.208, -4.365], "HSE06": [-5.457, -3.92]}, "their_places": {"r²SCAN+rVV10": ["Γ, with 8%, 40%, 42% and 10% on the layers from the bottom", "0.56 of the way from Γ to K, with 15%, 34%, 37% and 14% on the layers from the bottom"], "rev-vdW-DF2 with spin–orbit coupling": ["Γ, with 9%, 40%, 41% and 10% on the layers from the bottom", "0.56 of the way from Γ to K, with 18%, 35%, 33% and 14% on the layers from the bottom"], "HSE06": ["Γ, with 9%, 40%, 41% and 10% on the layers from the bottom", "0.56 of the way from Γ to K, with 15%, 34%, 37% and 15% on the layers from the bottom"]}, "r²SCAN+rVV10_structure": {"cell_A": [[2.8598, -1.6511, 0.0], [2.8598, 1.6511, 0.0], [0.0, 0.0, 37.0]], "fractional_positions": {"Se": "0.0000 0.0000 0.1886; 0.0000 0.0000 0.2784; 0.3333 0.3333 0.3663; 0.3333 0.3333 0.4561; 0.6667 0.6667 0.5439; 0.6667 0.6667 0.6337; 0.3333 0.3333 0.7217; 0.3333 0.3333 0.8115", "Mo": "0.3333 0.3333 0.2335; 0.6667 0.6667 0.4112; 0.3333 0.3333 0.5888; 0.6667 0.6667 0.7666"}}, "run_times": ["r²SCAN+rVV10 relaxation in VASP, 3 runs (3 atoms): 43 to 107 s each on 8 vCPUs (AMD EPYC).", "r²SCAN+rVV10 relaxation in VASP (12 atoms): 567 s on 16 vCPUs (AMD EPYC).", "r²SCAN+rVV10 single point and bands in VASP (12 atoms): 319 s on 32 vCPUs (AMD EPYC).", "rev-vdW-DF2 relaxation in VASP, 3 runs (3 to 12 atoms): 55 to 647 s each on 8 vCPUs (AMD EPYC).", "rev-vdW-DF2 single point and bands in VASP (12 atoms): 280 s on 16 vCPUs (AMD EPYC).", "rev-vdW-DF2 single point and bands with spin–orbit coupling in VASP (12 atoms): 511 s on 32 vCPUs (Intel Xeon).", "optB86b-vdW relaxation in VASP, 3 runs (3 to 12 atoms): 57 to 404 s each on 8 vCPUs (AMD EPYC).", "optB86b-vdW single point and bands in VASP (12 atoms): 192 s on 16 vCPUs (AMD EPYC).", "LDA relaxation in VASP, 3 runs (3 to 12 atoms): 30 to 337 s each on 8 vCPUs (AMD EPYC, Intel Xeon).", "LDA single point and bands in VASP (12 atoms): 614 s on 16 vCPUs (AMD EPYC).", "r²SCAN+rVV10 single points with spin in VASP (12 atoms): 815 s on 16 vCPUs (AMD EPYC).", "r²SCAN+rVV10 single points of the layers, together and alone, in VASP (12 atoms): 458 s on 16 vCPUs (AMD EPYC).", "HSE06-D3(BJ) single point in VASP (12 atoms): 827 s on 32 vCPUs (AMD EPYC)."]}